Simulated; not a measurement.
{"formula": "SrAg3Ni4O12", "space_group": "Im-3", "property": "magnetic moments under pressure", "method": {"name": "r²SCAN+U (U = 2.4 eV on Ni), from cells of slightly less and more volume with the shape and atoms relaxed, at 0 K", "program": "dft", "known_error": "In our tests of r²SCAN on three strongly magnetic metals, the net moment's fall with pressure was within 12% of the measured one in two of them, but three times too small in YFe₂, and in 29 crystals whose d ln m/d ln V was 1 or more, another meta-GGA found no magnetic order in half, and typically differed by a factor of two in the rest."}, "notes": ["The remaining notes are on the crystal's structure and ground state.", "r²SCAN+U can choose the wrong magnetic order, or give one to a crystal that really has none."], "caution": "The crystal's structure or ground state is in some doubt; see the notes after the results.", "structure": {"cell": {"a": 7.407}, "sites": [["Ag", "6b", 0, 0.5, 0.5], ["Sr", "2a", 0, 0, 0], ["Ni", "8c", 0.25, 0.25, 0.25], ["O", "24g", 0, 0.1856, 0.3025]], "relaxed_in": "r²SCAN+U (U = 2.4 eV on Ni)", "starting_structure": "a calculated one from the Open Quantum Materials Database"}, "values": {"log_moment_slope_with_log_volume": 2.36, "hydrostatic_bulk_modulus_GPa": 172}, "ground_state": {"method": "r²SCAN+U", "program": "dft", "energy_above_hull_meV_per_atom": 54, "magnetic_order": "ferromagnetic"}, "notes_on_the_results": {"notes": ["With 2% less and more volume (steps of 0.02 in ln V), and the shape and atoms relaxed, in the same magnetic order, the pressure changes by +3.62 and −3.25 GPa, which is a bulk modulus of 172 GPa.", "The integral of the spin density's size, which is 0.33 μB per atom, changes by −4.64% when squeezed and by +4.81% when stretched, so d ln m/d ln V is 2.36. The net moment doesn't change.", "The remaining notes are on the crystal's structure and ground state.", "The crystal comes out as a metal with its U, which suits insulators: a U favours moments, and an order of charges or orbitals that would open a gap can be missed."]}, "run_times": {"this_property": ["r²SCAN+U relaxation in a fixed cell, 3 runs (20 atoms, 8×8×8 k-mesh, spin-polarised): from 27 s (3 steps) to 35 s (4 steps) on 16 vCPUs (Intel Xeon), summing to 92 s."]}}